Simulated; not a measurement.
{"formula": "Y5IrCu4", "space_group": "P4/mmm", "property": "Mössbauer parameters", "of": {"nucleus": "193Ir"}, "method": {"name": "r²SCAN", "program": "dft", "known_error": "In our tests its isomer shifts missed 7 measured ones by 0.12 mm/s on average, of a range of 2.5, but none was in an alloy."}, "notes": ["The parameters are for atoms at rest. They are calculated with harder PAW data than usual. Velocities are for the γ ray of 73 keV.", "The isomer shift is against Ir metal, from the density at the nucleus by a straight line that is fitted to the measured shifts of 7 sites. So few sites make the known error itself unsure, and five of them are complex ions, which we calculated in salts of our own choice. We have compared this nucleus's splitting with measurement in only one oxide, where they agreed.", "Spin–orbit coupling is left out, which can move the gradients at and beside Ir. In our tests it moved some heavy elements' by next to nothing, and Bi's in Bi₂Se₃ by over half."], "caution": "Some of these results are doubtful; see the notes after them.", "structure": {"cell": {"a": 3.456, "c": 17.303}, "sites": [["Y", "1a", 0, 0, 0], ["Y", "2g", 0, 0, 0.2009], ["Y", "2g", 0, 0, 0.4038], ["Ir", "1d", 0.5, 0.5, 0.5], ["Cu", "2h", 0.5, 0.5, 0.0991], ["Cu", "2h", 0.5, 0.5, 0.3002]], "relaxed_in": "r²SCAN", "starting_structure": "a calculated one from the Alexandria database"}, "values": {"sites": {"Ir": {"isomer_shift_mm_per_s": 1.64, "quadrupole_splitting_mm_per_s": null}}}, "ground_state": {"method": "r²SCAN", "program": "dft", "energy_above_hull_meV_per_atom": 46, "magnetic_order": "none"}, "notes_on_the_results": {"notes": ["At Ir the quadrupole splitting comes out as 0.19 mm/s in size. That isn't given as a value, since a coarser mesh of k-points changes it by 0.13 mm/s."]}, "run_times": {"this_property": ["r²SCAN single point with electric field gradients (10 atoms, 1,944 k-points, 800 eV cutoff): 57 s on 16 vCPUs (AMD EPYC).", "r²SCAN single point with electric field gradients (10 atoms, 900 k-points, 800 eV cutoff): 75 s on 4 vCPUs (AMD EPYC).", "Together these used 20 vCPU-minutes."]}}